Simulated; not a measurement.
{"formula": "BaCuVS3", "space_group": "Cmcm", "property": "band gap", "method": {"name": "HSE06, without phonons or spin–orbit coupling", "program": "dft", "known_error": "In our tests on 44 magnetic insulators of 3d metals, HSE06 missed the measured gap, mostly an edge of absorption, by 0.7 eV on average, and was usually too wide."}, "notes": ["HSE06 can open a false gap in a magnetic chalcogenide, pnictide or intermetallic compound of V, Cr, Fe, Co or Ni that is really a metal, or make a real gap far too wide: in one of our tests three times the measured one.", "Coordinates of k are in the reciprocal axes of the conventional cell.", "The remaining notes are on the crystal's structure and ground state.", "r²SCAN can give a metal moments that are too large, or that the real one lacks, and can choose the wrong order."], "caution": "The crystal's structure or ground state is in some doubt; see the notes after the results.", "values": {"band_gap_eV": 0.97, "gap_type": "direct", "valence_top_at": "Γ", "conduction_bottom_at": "Γ", "least_direct_gap_eV": 0.97}, "structure": {"cell": {"a": 3.835, "b": 13.366, "c": 9.451}, "sites": [["Ba", "4c", 0, 0.2509, 0.25], ["Cu", "4c", 0, 0.5301, 0.25], ["V", "4a", 0, 0, 0], ["S", "4c", 0, 0.9372, 0.25], ["S", "8f", 0, 0.3784, 0.5479]], "relaxed_in": "r²SCAN", "starting_structure": "a calculated one from the Alexandria database"}, "ground_state": {"method": "r²SCAN", "program": "dft", "energy_above_hull_meV_per_atom": 21, "band_gap_eV": 0.0, "magnetic_order": "ferromagnetic", "kind_of_order_is_decided_in_this_method": false}, "notes_on_the_results": {"notes": ["Both edges belong to the majority spin.", "The conduction bands are as low at the zone-boundary point k = (0, 1, 0), to within 0.01 eV.", "The structure was relaxed as a metal's, since r²SCAN leaves it no gap.", "The remaining notes are on the crystal's structure and ground state.", "The magnetic order is undecided, since the lowest states are too close to rank with confidence.", "The ground state's bands, in r²SCAN, touch or overlap only slightly, and that functional can close a real gap."]}, "run_times": {"this_property": ["HSE06 single point with band energies, 3 runs (12 atoms, 81 k-points, spin-polarised): from 57 s to 62 s (both of those: bands at 4 k-points) on 16 vCPUs (AMD EPYC), summing to 3.0 min.", "PBEsol+U single point, 2 runs (12 atoms, 12 k-points, spin-polarised): 8 s each on 4 vCPUs (AMD EPYC).", "PBEsol+U search for the lowest filling of the orbitals (12 atoms, 12 k-points, spin-polarised, light settings): 44 s on 4 vCPUs (AMD EPYC).", "Together these used 51 vCPU-minutes."]}}